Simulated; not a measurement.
{"formula": "Ag3PuBr7", "space_group": "Cm", "property": "orbital make-up of the electronic states", "method": {"name": "r²SCAN+U (U = 1 eV on Pu), with Löwdin's projections of the states", "program": "dft", "known_error": "We haven't tested it with a U on an f shell, and without a U another choice of orbitals often changes a share by 10 to 60% of itself, and typically moves a centre by 0.1 eV, or by 0.3 for an early metal's d and 0.7 for a metal's p."}, "notes": ["The DFT code projects the states on free atoms' orbitals, made orthogonal by Löwdin's method, and our own script averages over energy, so counts and shares are approximate.", "A shell's centre is the mean energy of the middle 80% of its filled states, over all its element's atoms, and its marks are the means around their 10% and 90% points. Its count includes its share of the bonds, so a formally empty shell has one too.", "Energies are from the valence-band top, and states are counted down to −12 eV, or −17 for Pu 6d and Br 4p. A shell may have gaps between its marks, so its centre is a mean and needn't be a level. Weight in a distant band can pull a mark far out, and the centre too.", "The U lowers the filled states of the shell that it acts on and raises the empty ones, so these figures depend on its size.", "In reality the 5f states of Pu are much changed by spin–orbit coupling and by correlation, which are left out, so their figures are only a rough guide.", "The shares of the highest filled and the lowest empty state are means over any states that are degenerate with them. Those within 0.3 eV can differ, since a flatter band nearby can outweigh that state.", "The rest of the states lies in shells that aren't named, such as most elements' outer s, or in no orbital, as between the atoms. Most metals' empty p shells aren't projected on, so their neighbours' counts and shares take in part of that weight.", "The d shell of Pu is wide enough to take in part of the neighbours' states, so its weight in the filled states can be too high.", "These states are calculated without spin–orbit coupling, which would split Br 4p.", "The remaining notes are on the crystal's structure and ground state.", "r²SCAN+U can choose the wrong magnetic order, or give one to a crystal that really has none."], "caution": "The crystal's structure or ground state is in some doubt; see the notes after the results.", "structure": {"cell": {"a": 12.662, "b": 8.91, "c": 7.143, "beta": 109.05}, "sites": [["Ag", "2a", 0, 0, 0], ["Ag", "4b", 0.1742, 0.2715, 0.7054], ["Pu", "2a", 0.6565, 0, 0.2729], ["Br", "2a", 0.1621, 0, 0.8395], ["Br", "2a", 0.5305, 0, 0.5332], ["Br", "2a", 0.778, 0, 0.997], ["Br", "4b", 0.0006, 0.2966, 0.0494], ["Br", "4b", 0.3052, 0.2825, 0.4756]], "relaxed_in": "r²SCAN+U (U = 1 eV on Pu)", "starting_structure": "a calculated one from the Alexandria database"}, "values": {"filled_shells": {"Ag 4d": {"electrons_per_atom": 9.9, "centre_eV": -2.38, "lower_mark_eV": -3.7, "upper_mark_eV": -0.9}, "Pu 6d": {"electrons_per_atom": 2.3, "centre_eV": null, "lower_mark_eV": null, "upper_mark_eV": -1.6}, "Pu 5f": {"electrons_per_atom": 5.0, "centre_eV": -2.32, "lower_mark_eV": -3.1, "upper_mark_eV": -0.9}, "Br 4p": {"electrons_per_atom": 5.3, "centre_eV": -2.27, "lower_mark_eV": -3.9, "upper_mark_eV": -0.7}}, "shares_within_0.3_eV_of_the_valence_band_top_percent": {"Br 4p": 55, "Ag 4d": 33, "Pu 5f": 8, "Pu 6d": 1, "the rest": 3}, "shares_within_0.3_eV_of_the_conduction_band_bottom_percent": {"Pu 5f": 77, "Br 4p": 18, "Ag 4d": 3, "the rest": 2}, "shares_of_the_highest_filled_state_percent": {"Br 4p": 53, "Ag 4d": 29, "Pu 5f": 16, "Pu 6d": 1, "the rest": 2}, "shares_of_the_lowest_empty_state_percent": {"Pu 5f": 91, "Br 4p": 7, "Ag 4d": 1, "the rest": 1}}, "ground_state": {"method": "r²SCAN+U", "program": "dft", "energy_above_hull_meV_per_atom": 64, "magnetic_order": "antiferromagnetic", "kind_of_order_is_decided_in_this_method": false}, "notes_on_the_results": {"notes": ["Part of Pu 6d lies far down, among the s bands, which pull its lower mark down to −14.5 eV, and can pull its centre too, which comes out at −4.90 eV, so neither is given as a value.", "The remaining notes are on the crystal's structure and ground state.", "The crystal's relaxation moved far from the starting structure.", "The ground state's moments on plutonium are the spins alone, without the orbital moments that spin–orbit coupling brings. The real moments on plutonium, and their order, may be quite different, or they may vanish.", "The magnetic order is undecided, since the lowest states are too close to rank with confidence.", "The electrons with a U may settle in several states, and this is the lowest that a search found in this cell.", "The ground state's band edges weren't searched for again with spin–orbit coupling, so its gap with that may be too wide."]}, "run_times": {"this_property": ["r²SCAN+U single point with density of states (22 atoms, 48 k-points, 280-point k-mesh for the density of states, spin-polarised): 19 min on 16 vCPUs (Intel Xeon)."]}}